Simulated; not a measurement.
{"formula": "NiCoS4", "space_group": "P2/m", "property": "electric field gradients and quadrupole couplings", "method": {"name": "r²SCAN+rVV10", "program": "our DFT code", "known_error": "In our tests on 74 crystals, 83 quadrupole couplings of various elements lay typically 10% from the measured ones, and within 25% four times in five, though small ones can be far off."}, "notes": ["The gradients are for atoms at rest. Vzz is the tensor's principal value of largest size. A coupling is the size of eQVzz/h, for the isotope's tabulated quadrupole moment Q (Stone, IAEA, INDC(NDS)-0833, 2021). A site's number counts its element's sites in the structure's order.", "The gradient at Ni is less sure than the known error says. In our repeats of gradients over 0.3 × 10²¹ V/m² that passed our other checks, our DFT code's and VASP's sizes differed by over a quarter at 17 of 48 sites of Ni and 12 of 44 of Ir, against 4% of all others."], "caution": "Some of these results are doubtful; see the notes after them.", "values": {"sites": {"Ni": {"Vzz_1e21_V_per_m2": 1.5, "asymmetry": 0.29, "isotope": "61Ni", "quadrupole_coupling_size_MHz": 5.86, "highest_NQR_line_MHz": 2.97}, "Co": {"Vzz_1e21_V_per_m2": 2.71, "asymmetry": 0.13, "Vzz_axis": "along a", "isotope": "59Co", "quadrupole_coupling_size_MHz": 27.5, "highest_NQR_line_MHz": 5.88}, "S1": {"Vzz_1e21_V_per_m2": 6.23, "asymmetry": 0.17, "isotope": "33S", "quadrupole_coupling_size_MHz": 10.5, "highest_NQR_line_MHz": 5.25}, "S2": {"Vzz_1e21_V_per_m2": -3.89, "asymmetry": 0.87, "isotope": "33S", "quadrupole_coupling_size_MHz": 6.53, "highest_NQR_line_MHz": 3.66}}}, "structure": {"cell": {"a": 4.69, "b": 3.342, "c": 5.782, "beta": 91.07}, "sites": [["Ni", "1a", 0, 0, 0], ["Co", "1f", 0, 0.5, 0.5], ["S", "2m", 0.2463, 0, 0.3425], ["S", "2n", 0.2392, 0.5, 0.8342]], "relaxed_in": "r²SCAN+rVV10", "starting_structure": "a guess, made by putting other elements into another crystal's structure, and relaxing or resizing it with learned potentials"}, "ground_state": {"method": "r²SCAN+rVV10", "program": "our DFT code", "energy_above_hull_meV_per_atom": 97, "magnetic_order": "none"}, "notes_on_the_results": {"notes": ["By Löwdin's projections, Co's d orbitals hold 7.75 electrons, and dxy + dx²−y² − (dxz + dyz)/2 − dz² is +0.01, with z along the axis of Vzz. These counts move charge from anions to cations, so they compare only between sites with like neighbours, and to about 0.03 electron. A positive imbalance makes Vzz more positive, but uneven p orbitals, which aren't counted, often outweigh it.", "At Ni, S1 and S2, a coarser mesh of k-points may change the gradient by up to a quarter, or by 0.04 × 10²¹ V/m² where it is small.", "Where the asymmetry is near 1, Vzz's sign and axis say little.", "The remaining notes are on the crystal's structure and ground state.", "Another structure of this formula, one from the Materials Project in space group P2_1/c, lies 90 meV per atom below the crystal."]}, "run_times": {"this_property": ["Our DFT code, r²SCAN+rVV10 single point with electric field gradients, 2 runs (6 atoms): 14 s (2,016 k-points) and 25 s (4,284 k-points) on 16 vCPUs (AMD EPYC).", "Our DFT code, r²SCAN+rVV10 single point (6 atoms, 960 k-points): 13 s on 16 vCPUs (AMD EPYC).", "Together these used 14 vCPU-minutes."]}}